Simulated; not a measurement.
{"formula": "Co8Pt3", "space_group": "C2/m", "property": "relaxed structure and formation energy", "method": {"name": "r²SCAN", "program": "dft", "known_error": "On magnetic metals in our tests, it missed measured formation enthalpies by 0.08 eV per atom and volumes by 2% on average. Its competing phases and elements may have used one too. Put on one zero, their energies agreed within 0.13 meV per atom in nine of ten, but about one magnetic run in fifty ended in another state."}, "notes": ["A learned potential took the relaxation's first steps, and DFT finished it. No distortion of lower symmetry was looked for, except any that an order of spins or orbitals brings, so the crystal may be unstable against one.", "The values with spin–orbit coupling rest on a further run, with no atom moved and the spins started along c. All the others leave it out.", "The hull is built from a list of measured and predicted phases of these elements, in the same method. Most of those were relaxed by a learned potential and then loosely by DFT, which in a few left the potential's cell as it was.", "In our tests the cohesive energies of 22 transition metals missed by 0.4 eV per atom on average, and a compound carries its elements' errors in proportion.", "The states at the Fermi level are averaged over about 0.1 eV.", "A label such as Co1 counts that element's sites, in the structure's order.", "The formation energy is relative to ferromagnetic fcc Co (lower in r²SCAN than its usual form) and fcc Pt.", "Our list of phases has no other structure of this formula, so none was compared.", "r²SCAN puts the magnetic metals Cr, Fe and Co too low in energy beside many of their compounds, so one that has been made can seem unstable, most of all where that element is among its competing phases. In our tests, the formation energies of CoSb, Co₂P, Zr₂Co, HfCo₂, FeGe, FeSi and Cr₃Si lay about 0.1 to 0.2 eV per atom above measured ones, but those of Pt's alloys with Cr or Fe (CrPt₃, FePt, FePt₃ and Fe₃Pt) lay about as far below.", "r²SCAN can give a metal moments that are too large, or that the real one lacks, and can choose the wrong order."], "structure": {"cell": {"a": 8.157, "b": 3.668, "c": 9.324, "beta": 105.6}, "sites": [["Co", "4i", 0.1828, 0, 0.2718], ["Co", "4i", 0.2728, 0, 0.9107], ["Co", "4i", 0.3563, 0, 0.5462], ["Co", "4i", 0.4542, 0, 0.1807], ["Pt", "2a", 0, 0, 0], ["Pt", "4i", 0.0915, 0, 0.6413]], "relaxed_in": "r²SCAN", "before_relaxation": {"source": "a calculated one from the Alexandria database", "space_group": "C2/m", "cell": {"a": 8.216, "b": 3.67, "c": 9.393, "beta": 105.68}, "sites": [["Co", "4i", 0.1817, 0, 0.2726], ["Co", "4i", 0.2727, 0, 0.9113], ["Co", "4i", 0.3575, 0, 0.5466], ["Co", "4i", 0.4553, 0, 0.1811], ["Pt", "2a", 0, 0, 0], ["Pt", "4i", 0.0931, 0, 0.6423]]}}, "values": {"formation_energy_eV_per_atom": -0.065, "energy_above_hull_meV_per_atom": 54, "cohesive_energy_eV_per_atom": 5.05, "band_gap_eV": 0.0, "states_at_fermi_level_per_eV_per_atom": 0.79, "unenhanced_sommerfeld_coefficient_mJ_per_K2_per_mol_of_atoms": 1.87, "density_g_per_cm3": 13.06, "volume_Å3_per_atom": 12.22, "magnetic_order": "ferromagnetic", "kind_of_order_is_decided_in_this_method": true, "net_moment_μB_per_formula_unit": 16.43, "formation_energy_with_spin_orbit_eV_per_atom": -0.061, "band_gap_with_spin_orbit_eV": 0.0, "states_at_fermi_level_with_spin_orbit_per_eV_per_atom": 0.83, "dimensions_of_bonding": 3, "is_polar": false, "nearest_neighbours_Å": {"Co–Co": 2.51, "Co–Pt": 2.55}, "neighbours": {"Co1": "8 Co (1 at 2.57, 3 at 2.58 and 4 at 2.59 Å) and 4 Pt (3 at 2.57 and 1 at 2.58 Å) [cuboctahedron]", "Co2": "4 Pt (1 at 2.55 and 3 at 2.58 Å) and 8 Co at 2.55 to 2.59 Å [cuboctahedron]", "Co3": "7 Co at 2.51 to 2.71 Å and 5 Pt (1 at 2.55, 2 at 2.63 and 2 at 2.65 Å) [cuboctahedron]", "Co4": "8 Co at 2.55 to 2.60 Å and 4 Pt (2 at 2.57 and 2 at 2.58 Å) [cuboctahedron]", "Pt1": "12 Co (2 at 2.57 and 10 at 2.58 Å) [cuboctahedron]", "Pt2": "11 Co at 2.55 to 2.65 Å and 1 Pt at 2.66 Å [cuboctahedron]"}, "lowest_mixture_of_other_formulas": [{"formula": "Co3Pt", "space_group": "P6_3/mmc", "share_of_atoms": 0.946, "formation_energy_eV_per_atom": -0.117, "structure_is_from": "the Materials Project"}, {"formula": "CoPt2", "space_group": "I4/mmm", "share_of_atoms": 0.054, "formation_energy_eV_per_atom": -0.152, "structure_is_from": "Alexandria"}], "energy_above_that_mixture_meV_per_atom": 54}, "notes_on_the_results": {"notes": ["The relaxed crystal is itself among the listed phases, one from Alexandria."]}, "run_times": {"relaxation_and_ground_state": ["The learned potential PET-OMat, first guess at the structure, which DFT may not use (11 atoms): 8 s on 4 vCPUs (Intel Xeon).", "r²SCAN single point, 2 runs (11 atoms): 19 s (100 k-points, spin-polarised) and 23 s (405 k-points, light settings) on 4 vCPUs (AMD EPYC).", "r²SCAN single point, 46 runs (spin-polarised): from 17 s (11 atoms, 405 k-points, light settings) to 2.4 min (22 atoms, 192 k-points, light settings) on 16 vCPUs (AMD EPYC), summing to 35 min.", "r²SCAN relaxation, 5 runs (spin-polarised): from 26 s (11 atoms, 300 k-points, 5 steps) to 91 s (11 atoms, 300 k-points, 8 steps) on 16 vCPUs (AMD EPYC), summing to 5.5 min.", "r²SCAN single point (11 atoms, 405 k-points, spin-polarised, light settings): 43 s on 16 vCPUs (AMD EPYC).", "r²SCAN single point with band energies, 2 runs (11 atoms, 720 k-points, spin-polarised): 47 s (bands at 226 k-points) and 51 s (bands at 225 k-points) on 16 vCPUs (AMD EPYC).", "r²SCAN single point with density of states (11 atoms, 144 k-points, 1,152-point k-mesh for the density of states, spin-polarised): 36 s on 16 vCPUs (AMD EPYC).", "r²SCAN+SOC single point with density of states (11 atoms, 144 k-points, 1,152-point k-mesh for the density of states): 5.1 min on 16 vCPUs (AMD EPYC).", "Together these used 13 vCPU-hours."]}}